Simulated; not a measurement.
{"formula": "Zn4MnO5", "space_group": "Cm", "property": "band gap", "method": {"name": "HSE06, without phonons or spin–orbit coupling", "program": "dft", "known_error": "In our tests on eight chalcogenides of divalent manganese, HSE06 missed the measured gap by 0.3 eV on average, and was about 1 eV too narrow in the one oxide."}, "notes": ["Whether the gap is direct is judged in the zone of the magnetic cell, which is twice as large as the crystal's primitive cell and folds its bands.", "The remaining notes are on the crystal's structure and ground state.", "r²SCAN+U can choose the wrong magnetic order, or give one to a crystal that really has none."], "structure": {"cell": {"a": 11.95, "b": 3.251, "c": 12.494, "beta": 93.35}, "sites": [["Zn", "2a", 0, 0, 0], ["Zn", "2a", 0.0651, 0, 0.3638], ["Zn", "2a", 0.2, 0, 0.5996], ["Zn", "2a", 0.3991, 0, 0.2001], ["Zn", "2a", 0.596, 0, 0.7975], ["Zn", "2a", 0.6638, 0, 0.1672], ["Zn", "2a", 0.7949, 0, 0.3957], ["Zn", "2a", 0.8639, 0, 0.766], ["Mn", "2a", 0.2653, 0, 0.9664], ["Mn", "2a", 0.4647, 0, 0.5628], ["O", "2a", 0.0153, 0, 0.8423], ["O", "2a", 0.1477, 0, 0.0792], ["O", "2a", 0.2153, 0, 0.4419], ["O", "2a", 0.3487, 0, 0.6773], ["O", "2a", 0.4217, 0, 0.0446], ["O", "2a", 0.5502, 0, 0.2752], ["O", "2a", 0.6203, 0, 0.6425], ["O", "2a", 0.7472, 0, 0.8698], ["O", "2a", 0.8162, 0, 0.2401], ["O", "2a", 0.9469, 0, 0.4662]], "relaxed_in": "r²SCAN+U (U = 1.7 eV on Mn)", "starting_structure": "a calculated one from the Materials Project"}, "values": {"band_gap_eV": 1.91, "gap_type": "direct", "least_direct_gap_eV": 1.91, "sizes_of_the_largest_moments_within_atomic_spheres_μB": {"Mn": 4.02}}, "ground_state": {"method": "r²SCAN+U", "program": "dft", "energy_above_hull_meV_per_atom": 9, "band_gap_eV": 0.89, "magnetic_order": "antiferromagnetic"}, "notes_on_the_results": {"notes": ["The remaining notes are on the crystal's structure and ground state.", "The crystal's relaxation began in space group P1 with 20 atoms in the primitive cell, and ended within 0.03 Å of the higher symmetry of space group Cm."]}, "run_times": {"this_property": ["HSE06 single point with band energies (40 atoms, 18 k-points, bands at 6 k-points, spin-polarised): 96 s on 32 vCPUs (AMD EPYC)."]}}